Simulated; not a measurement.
{"formula": "Mg2NiO4", "space_group": "Imma", "property": "surface energy and band edges", "of": {"face": "(1 2 1)", "terminations": ["half a plane of O, with O at 0.13 Å, O at 0.27 Å, Mg at 0.46 Å, Mg2Ni at 0.72 Å, Mg at 0.99 Å, O at 1.17 Å, O at 1.31 Å, 2 O at 1.48 Å and Ni at 1.96 Å beneath it as cut", "half a plane of O, with Ni at 0.45 Å, 2 O at 0.94 Å and O at 1.10 Å beneath it as cut"]}, "method": {"name": "r²SCAN+U (U = 2.4 eV on Ni) on a slab", "program": "dft"}, "notes": ["The cut leaves half of one plane on each side, and a face that ends in a whole plane can have very different values.", "The cut breaks 14.1 Mg–O (2.00 to 2.10 Å) and 5.3 Ni–O (1.87 to 1.91 Å) bonds per nm², for the two new faces together.", "The slab's two sides differ, so its energy and stress are their means, and any pair of numbers is in the order of the terminations.", "With a U, the d or f electrons at a face may have several states, and no other was sought.", "The slab is bare and stoichiometric. A learned potential (PET-OMat) chose its cut.", "The remaining notes are on the crystal's structure and ground state.", "In a compound of low-spin Fe, Co or Ni without moments, the gap in r²SCAN+U can be too wide as well as too narrow."], "caution": "Some of these results are doubtful; see the notes after them.", "structure": {"cell": {"a": 5.778, "b": 5.806, "c": 8.367}, "sites": [["Mg", "4a", 0, 0, 0], ["Mg", "4e", 0, 0.25, 0.6069], ["Ni", "4c", 0.25, 0.25, 0.25], ["O", "8h", 0, 0.0339, 0.2494], ["O", "8i", 0.2349, 0.25, 0.0271]], "relaxed_in": "r²SCAN+U (U = 2.4 eV on Ni)", "starting_structure": "a guess, made by putting other elements into another crystal's structure, and relaxing or resizing it with learned potentials", "slab": {"atoms": 112, "thickness_A": 19.8, "surface_cell": {"a": 5.85, "b": 10.05, "gamma": 74.3}}}, "values": {"mean_surface_energy_J_per_m2": null, "ionisation_energy_eV": null, "electron_affinity_eV": null}, "ground_state": {"method": "r²SCAN+U", "program": "dft", "energy_above_hull_meV_per_atom": 95, "magnetic_order": "none"}, "notes_on_the_results": {"notes": ["As cut, the slab has an electric field inside, from a polar cut or from charge that passes between its sides, and it wasn't relaxed. Another termination of this face needn't have one. Such a field tilts a slab's levels, and makes its energy depend on its thickness. So its figures are unreliable, and none is given as a value."], "on_the_method": {"known_error": "None applies, since it gives no value."}}, "run_times": {"this_property": ["The learned potential PET-OMat, first guess at the structure, which DFT may not use (14 atoms): 10 s on 4 vCPUs (AMD EPYC).", "The learned potential PET-OMat, screening and relaxations of candidate slabs, 3 runs (at most 128 atoms): from 81 s (1 face) to 13 min (12 faces) on 16 vCPUs (AMD EPYC), summing to 17 min.", "r²SCAN+U single point, 14 runs: from 10 s (28 atoms, 144 k-points) to 5.9 min (112 atoms, 60 k-points, cell with vacuum) on 16 vCPUs (AMD EPYC), summing to 24 min.", "r²SCAN+U single point, 3 runs (14 atoms): from 24 s to 37 s (both of those: 225 k-points) on 4 vCPUs (AMD EPYC), summing to 94 s.", "r²SCAN+U relaxation in a fixed cell, 2 runs (9 k-points, cell with vacuum): 81 s (84 atoms, 10 steps) and 2.1 min (140 atoms, 6 steps) on 16 vCPUs (AMD EPYC).", "r²SCAN+U single point with band energies (140 atoms, 16 k-points, bands at 16 k-points, cell with vacuum): 4.0 min on 16 vCPUs (AMD EPYC).", "r²SCAN+U single point with band energies (14 atoms, 5×5×5 k-mesh, bands at 1 k-point): 13 s on 4 vCPUs (AMD EPYC).", "HSE06 single point with band energies (14 atoms, 5×5×5 k-mesh, bands at 4 k-points): 23 s on 16 vCPUs (AMD EPYC).", "HSE06 single point (84 atoms, 4 k-points, cell with vacuum): 2.1 min on 16 vCPUs (AMD EPYC).", "Together these used 14 vCPU-hours.", "These runs were for 5 cuts of its faces together."]}}